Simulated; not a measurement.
{"formula": "Cs2Li2HfTe4", "space_group": "C222", "property": "band gap", "method": {"name": "HSE06, without phonons or spin–orbit coupling, but for the values that name the coupling", "program": "dft", "known_error": "In our tests on 150 semiconductors to which it gave 1 to 4 eV, HSE06 missed the measured gap by 0.3 eV on average, and was up to about 1 eV too narrow in ionic ones."}, "notes": ["The change that spin–orbit coupling makes to the gap is from HSE06 made self-consistent with it.", "Coordinates of k are in the reciprocal axes of the conventional cell."], "values": {"band_gap_eV": 2.49, "gap_type": "indirect", "valence_top_at": "zone-boundary point k = (0, 0, 0.5)", "conduction_bottom_at": "zone-boundary point k = (0, 1, 0)", "least_direct_gap_eV": 2.73, "least_direct_gap_at": "zone-boundary point k = (0, 0, 0.5)", "band_gap_with_spin_orbit_eV": 2.45, "least_direct_gap_with_spin_orbit_eV": 2.69}, "structure": {"cell": {"a": 6.691, "b": 14.923, "c": 6.681}, "sites": [["Cs", "4k", 0.25, 0.25, 0.2625], ["Li", "2a", 0, 0, 0], ["Li", "2c", 0.5, 0, 0.5], ["Hf", "2b", 0, 0.5, 0], ["Te", "8l", 0.2387, 0.3983, 0.7627]], "relaxed_in": "r²SCAN+rVV10", "starting_structure": "a calculated one, made by putting other elements into a structure from the Materials Project or the Crystallography Open Database and relaxing it with the learned potential PET-OMat"}, "ground_state": {"method": "r²SCAN+rVV10", "program": "dft", "energy_above_hull_meV_per_atom": 0, "band_gap_eV": 2.12, "band_gap_with_spin_orbit_eV": 2.07, "magnetic_order": "none"}, "run_times": {"this_property": ["HSE06 single point with band energies, 2 runs (9 atoms): 21 s (3×3×3 k-mesh, bands at 2 k-points) and 23 s (36 k-points, bands at 5 k-points) on 16 vCPUs (Intel Xeon).", "HSE06+SOC single point with band energies (9 atoms, 3×3×3 k-mesh, bands at 2 k-points): 73 s on 32 vCPUs (Intel Xeon).", "Together these used 51 vCPU-minutes."]}}